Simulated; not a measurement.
{"formula": "TbB4", "space_group": "P4/mbm", "property": "the elastic constants, and the bulk, shear and Young's moduli", "method": {"name": "small strains, starting from the crystal as relaxed in PBEsol", "program": "our DFT code", "run_in": "PBEsol", "as_run": ["Our DFT code strained the relaxed crystal, in PBEsol."], "in_general": "The cell is strained slightly along each independent direction, its atoms are relaxed, and the elastic constants are read from the stresses, in the ground state's own method and magnetic order. The moduli are Hill's means for a dense polycrystal at 0 K. They say how a perfect crystal gives at first, and nothing of when it yields or breaks. Our DFT code, VASP or ABINIT gives the forces and stresses, and our own scripts fit the constants to them. Outside our DFT code they also relax the atoms, and they correct VASP's stress for its cutoff.", "caveats": ["Our PAW files hold the 4f electrons of Tb in the core, as those of a trivalent ion, so its 4f moments and levels are left out unless a method treats that shell by name."]}, "notes": ["Our DFT code strained the relaxed crystal, in PBEsol."], "structure": {"cell": {"a": 7.073, "c": 3.998}, "sites": [["Tb", "4g", 0.1831, 0.6831, 0], ["B", "4e", 0, 0, 0.2033], ["B", "4h", 0.413, 0.913, 0.5], ["B", "8j", 0.0388, 0.1762, 0.5]], "relaxed_in": "PBEsol", "starting_structure": "a measured one from the Crystallography Open Database"}, "values": {"bulk_modulus_in_GPa": 188, "shear_modulus_in_GPa": 150, "Young's_modulus_in_GPa": 356}, "notes_on_the_results": {"notes": ["Elastic constants in GPa (atoms relaxed under strains of about 2%, x along a and y in the plane of a and b): C₁₁ = 461, C₁₂ = 83.8, C₁₃ = 38.4, C₃₃ = 452, C₄₄ = 118, C₆₆ = 134.", "A polycrystal, by Hill's mean: bulk modulus 188 GPa, shear modulus 150 GPa, Young's modulus 356 GPa, Poisson's ratio 0.18."]}, "run_times": {"this_calculation": ["Our DFT code, PBEsol relaxation in a fixed cell for the elastic constants, 4 runs (20 atoms, 1,700 k-points): from 32 s to 3.6 min (both of those: 6 steps) on 16 vCPUs, summing to 7.4 min."]}}